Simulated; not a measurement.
{"series": "Knocking N, kicked with any ligands of its own, off aminated monoclinic HfO₂(001), with 3.8 bridging NH₂ and 3.8 bridging OH per nm², along the normal, after a modification (added HCl)", "what_changes": "the coverage, and with it the site", "about": "These values are gathered from the members' own records, and the series may have further members that aren't given here. A pair of members is compared in the methods that have both. The methods disagree on it if two put it in opposite orders, each by more than any stated margin, and it's otherwise too close to tell if one is within that margin. Signs are counted likewise. A percentage is null where the mean size is within the margin. Agreement between methods doesn't show that they're right.", "quantities": [{"quantity": "the least kick that takes it off, in eV", "methods_and_checks": ["Molecular dynamics in r²SCAN in VASP, on few k-points, with each threshold found to within 3%. Where surfaces are compared, each has one site, chosen for its few bonds to the host, and beside a foreign atom if any is. It needn't be the easiest site. A group's atoms all get the same velocity, and the threshold for a recoil of just one of them could be quite different. A sample was searched again in other functionals. Three thresholds in r²SCAN were checked against electron-beam damage. A threshold's largest part is the energy to free an atom, which was checked by 24 elements' cohesive energies, without zero-point or spin–orbit terms. In r²SCAN those are a mean of 0.36 eV (6%) off, and the differences between elements 0.51 eV (25%), of which 94% have the right sign. The three thresholds meet the marks that were set beforehand, and those differences miss theirs, of 20%. Neither check has a surface of this sort, so it's unchecked."], "members": [{"member": "none: NH₂ from atom 116, with 2 bonds to Hf", "r²SCAN": 5.79, "PBEsol": 6.01, "RPBE": 5.11}, {"member": "6 in the cell, or 5.7 per nm²: NH₄ from atom 65, with 0 bonds to the rest", "note": "NH₃(ClH) leaves. Its own record lists doubts.", "r²SCAN": 1.15}]}, {"quantity": "the frozen removal energy, in eV", "methods_and_checks": ["In VASP, on few k-points. The energy to take the kicked atoms far away with every atom frozen, theirs and the slab's, as single points on the r²SCAN structure. The slab and the free atoms are each neutral, and each the lowest that a few starting spins led to. The other methods start from r²SCAN's electronic states, and only rVV10 has long-range dispersion. Nothing relaxes, so it's more than a desorption energy. It can't be measured."], "members": [{"member": "none: NH₂ from atom 116, with 2 bonds to Hf", "r²SCAN": 5.01, "r²SCAN+rVV10": 5.16, "PBEsol": 5.32, "RPBE": 4.4, "HSE06": 4.97}, {"member": "6 in the cell, or 5.7 per nm²: NH₄ from atom 65, with 0 bonds to the rest", "note": "Its own record lists doubts.", "r²SCAN": 5.59, "r²SCAN+rVV10": 5.75, "PBEsol": 5.43, "RPBE": 4.75, "HSE06": 5.66}], "agreement": {"margin": 0.1, "all methods": {"on_each_member's_sign": {"agree": 2, "disagree": 0}, "on_each_pair's_order": {"agree": 1, "disagree": 0}}, "r²SCAN+rVV10 against r²SCAN": {"on_each_member's_sign": {"agree": 2, "disagree": 0}, "on_each_pair's_order": {"agree": 1, "disagree": 0}, "mean_difference": 0.155, "mean_absolute_difference_as_percent_of_the_mean_size": 2.9, "mean_absolute_difference_in_changes_between_members_as_percent_of_their_mean_size": 1.7}, "PBEsol against r²SCAN": {"on_each_member's_sign": {"agree": 2, "disagree": 0}, "on_each_pair's_order": {"agree": 1, "disagree": 0}, "mean_difference": 0.075, "mean_absolute_difference_as_percent_of_the_mean_size": 4.4, "mean_absolute_difference_in_changes_between_members_as_percent_of_their_mean_size": 81.0}, "RPBE against r²SCAN": {"on_each_member's_sign": {"agree": 2, "disagree": 0}, "on_each_pair's_order": {"agree": 1, "disagree": 0}, "mean_difference": -0.725, "mean_absolute_difference_as_percent_of_the_mean_size": 13.7, "mean_absolute_difference_in_changes_between_members_as_percent_of_their_mean_size": 39.7}, "HSE06 against r²SCAN": {"on_each_member's_sign": {"agree": 2, "disagree": 0}, "on_each_pair's_order": {"agree": 1, "disagree": 0}, "mean_difference": 0.015, "mean_absolute_difference_as_percent_of_the_mean_size": 1.0, "mean_absolute_difference_in_changes_between_members_as_percent_of_their_mean_size": 19.0}}}]}